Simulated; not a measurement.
{"formula": "Ga4SnSb2Se", "space_group": "I-42m", "property": "refractive index and optical absorption", "method": {"name": "r²SCAN+rVV10 by independent particles, moved to HSE06's gap, without excitons, local fields, phonons or spin–orbit coupling", "program": "dft", "known_error": "In our tests on 54 crystals with direct gaps over 1.2 eV, it missed the refractive index measured below the gap by 3% on average, while Abbe numbers were about a quarter too high, and absorption near the edge was often only half the measured."}, "notes": ["If p, d or f levels of Sb form a band edge, spin–orbit coupling mixes them, which can shrink the spread between polarisations.", "The remaining notes are on the crystal's structure and ground state.", "The ground state's two gaps alone don't show whether spin–orbit coupling has inverted the bands.", "With spin–orbit coupling a gap in r²SCAN+rVV10 is usually too narrow, unless the bands are inverted, so it needn't be nearer the real one than the gap without."], "caution": "Some of these results are doubtful; see the notes after them.", "values": {"refractive_index_at_long_wavelengths": 3.74, "electronic_permittivity": 14.0, "refractive_index_at_589_nm": 4.55, "refractive_index_at_589_nm_by_polarisation": {"across c": 4.59, "along c": 4.46}, "birefringence_at_long_wavelengths": 0.083, "birefringence_at_589_nm": 0.134, "abbe_number": null, "onset_of_direct_absorption_at_1_per_μm_eV": 0.83, "onset_above_band_gap_eV": 0.16, "onset_of_direct_absorption_at_10_per_μm_eV": 1.85, "direct_absorption_at_589_nm_per_μm": 39, "efficiency_of_an_ideal_solar_cell_0.5_μm_thick_by_direct_absorption_percent": 19.7}, "structure": {"cell": {"a": 6.032, "c": 12.081}, "sites": [["Ga", "8i", 0.2473, 0.2473, 0.3778], ["Sn", "2a", 0, 0, 0], ["Sb", "4d", 0, 0.5, 0.25], ["Se", "2b", 0, 0, 0.5]], "relaxed_in": "r²SCAN+rVV10", "starting_structure": "a calculated one from the Alexandria database"}, "ground_state": {"method": "r²SCAN+rVV10", "program": "dft", "energy_above_hull_meV_per_atom": 47, "magnetic_order": "none"}, "notes_on_the_results": {"notes": ["Every transition is moved up by 0.32 eV, which makes the least direct gap 0.67 eV, as in HSE06. That is also its band gap.", "The transition across r²SCAN+rVV10's least direct gap, at Γ, is allowed: its Kane energy 2|p|²/m is 4.86 eV, as a mean over polarisations (0.00 across c and 15 along c). Another strong transition lies only 0.12 eV higher, and isn't counted.", "Some polarisation reaches 1 per μm at 0.73 eV, and at 0.86 eV all of them do, a spread of 0.13 eV. By axis, it is first reached at 0.86 eV across c and 0.73 eV along c.", "Up to 8 eV, the mean ε₂, smoothed, has peaks of 15 at 2.1 eV and 20 at 4.1 eV.", "Light of 589 nm lies above the direct gap, so the index there is the real part of a complex one, which we haven't tested and which can change fast with the wavelength. The mean index doesn't rise from 656 nm to 486, where it is 4.99 and 3.91, so it has no Abbe number.", "Sunlight (AM1.5G) offers 61.1 mA/cm² above the band gap of 0.67 eV, of which a film 500 nm thick on a mirror, with no reflection at its front, absorbs 54.0. With only the radiative loss of a perfect absorber with that gap, a film's efficiency would be 19.7%.", "Spin–orbit coupling, which is left out, narrows the least direct gap by 0.14 eV, and may move the onsets by as much.", "The onsets share the error of HSE06's gap. In our tests on 27 semiconductors to which it gave under 1 eV, HSE06 missed the measured gap by 0.2 eV on average.", "The remaining notes are on the crystal's structure and ground state.", "In r²SCAN+rVV10, a gap as narrow as this crystal's is often half the real one, or less."]}, "run_times": {"this_property": ["HSE06 single point with band energies (8 atoms, 75 k-points, bands at 2 k-points): 27 s on 16 vCPUs (AMD EPYC).", "r²SCAN+rVV10 single point with independent-particle optics, 2 runs (8 atoms, 147 k-points): 24 s (1 k-point for the optics, 11 empty bands) and 3.3 min (40 empty bands) on 4 vCPUs (AMD EPYC).", "Together these used 22 vCPU-minutes."]}}